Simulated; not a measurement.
{"formula": "Ba2TiO4", "space_group": "I4/mmm", "property": "relaxed structure and formation energy", "method": {"name": "r²SCAN", "program": "dft", "known_error": "On oxides and halides in our tests, it missed measured formation enthalpies by 0.07 eV per atom and volumes by 1% on average. Its competing phases and elements may have used any of our builds. Put on one zero, their energies agreed within 0.13 meV per atom in nine of ten, but about one magnetic run in fifty ended in another state."}, "notes": ["A learned potential took the relaxation's first steps, and DFT finished it. No distortion of lower symmetry was looked for, except any that an order of spins or orbitals brings, so the crystal may be unstable against one.", "The hull is built from a list of measured and predicted phases of these elements, in the same method. Most of those were relaxed by a learned potential and then loosely by DFT, which in a few left the potential's cell as it was.", "In our tests the cohesive energies of 22 transition metals missed by 0.4 eV per atom on average, and a compound carries its elements' errors in proportion.", "A label such as O1 counts that element's sites, in the structure's order.", "The formation energy is relative to bcc Ba, ω-Ti (lower in r²SCAN than its usual form) and O₂ molecules.", "The gap in r²SCAN is typically 20 to 30% too narrow, by our tests."], "caution": "Some of these results are doubtful; see the notes after them.", "structure": {"cell": {"a": 4.006, "c": 13.346}, "sites": [["Ba", "4e", 0, 0, 0.3554], ["Ti", "2a", 0, 0, 0], ["O", "4c", 0, 0.5, 0], ["O", "4e", 0, 0, 0.1478]], "relaxed_in": "r²SCAN", "before_relaxation": {"source": "a calculated one from the Alexandria database", "space_group": "I4/mmm", "cell": {"a": 4.051, "c": 13.471}, "sites": [["Ba", "4e", 0, 0, 0.3558], ["Ti", "2a", 0, 0, 0], ["O", "4c", 0, 0.5, 0], ["O", "4e", 0, 0, 0.1481]]}}, "values": {"formation_energy_eV_per_atom": -3.271, "energy_above_hull_meV_per_atom": 15, "cohesive_energy_eV_per_atom": 6.15, "band_gap_eV": 2.2, "gap_is_direct": false, "least_direct_gap_eV": 2.39, "density_g_per_cm3": 5.99, "volume_Å3_per_atom": 15.3, "magnetic_order": "none", "dimensions_of_bonding": 3, "is_polar": false, "nearest_neighbours_Å": {"Ti–O": 1.97, "Ba–O": 2.77}, "neighbours": {"Ba": "9 O (1 at 2.77, 4 at 2.78 and 4 at 2.83 Å)", "Ti": "6 O (2 at 1.97 and 4 at 2.00 Å) [TiO₆ octahedron]", "O1": "2 Ti at 2.00 Å (180° apart) and 4 Ba at 2.78 Å", "O2": "1 Ti at 1.97 Å and 5 Ba (1 at 2.77 and 4 at 2.83 Å)"}, "shortest_distances_of_other_pairs_Å": {"Ba–Ti": 3.43, "Ba–Ba": 3.86}, "lowest_mixture_of_other_formulas": [{"formula": "Ba3Ti2O7", "space_group": "Fmm2", "share_of_atoms": 0.571, "formation_energy_eV_per_atom": -3.332, "structure_is_from": "the Materials Project"}, {"formula": "Ba3TiO5", "space_group": "I4/mcm", "share_of_atoms": 0.429, "formation_energy_eV_per_atom": -3.176, "structure_is_from": "the Materials Project"}], "energy_above_that_mixture_meV_per_atom": -6}, "measured": ["Measured on Ba2TiO4 (P21/c): density 5.3 g/cm³ (pycnometric).", "Measured on Ba2TiO4 (P21/c): formation enthalpy -2243 kJ/mol.", "Measured on Ba2TiO4 (P21/c): formation enthalpy -2243 kJ/mol, or -3.321 eV per atom.", "Measured on Ba2TiO4 (P21/c): volume 17.61 Å³/atom (diffraction)."], "notes_on_the_results": {"notes": ["Through its 9 O, Ba shares faces with 5 Ba and 4 Ti, edges with 4 Ba, and corners with 8 Ba and 1 Ti. Through its 6 O, Ti shares faces with 8 Ba, and corners with 2 Ba and 4 Ti (Ti–O–Ti 180°).", "The crystal lies 15 meV per atom above another structure of this formula, a measured one (COD 2107242) in space group P2_1/c. That structure has a formation energy of −3.286 eV per atom and 17.8 Å³ per atom, and is listed with 28 atoms in its primitive cell. On its own mesh of k-points, that structure's gap is 4.8 eV in r²SCAN.", "The relaxed crystal is itself among the listed phases, one built by analogy with a form of Ba₂HfO₄.", "No moments survive from a start with parallel spins.", "The band gap is indirect, from a point near k = (0.29, 0, 0) to Γ. The least direct gap lies at the zone-boundary point k = (0, 0, 1). Here k is in the reciprocal axes of the conventional cell."]}, "run_times": {"relaxation_and_ground_state": ["The learned potential PET-MAD, first guess at the structure, which DFT may not use (7 atoms): 15 s on 4 vCPUs (AMD EPYC).", "r²SCAN single point, 2 runs (7 atoms): 6 s (100 k-points, spin-polarised) and 7 s (400 k-points) on 4 vCPUs (AMD EPYC).", "r²SCAN relaxation (7 atoms, 100 k-points, 5 steps): 7 s on 4 vCPUs (AMD EPYC).", "r²SCAN single point with band energies, 2 runs (7 atoms, 100 k-points): 6 s (bands at 13 k-points) and 7 s (bands at 61 k-points) on 4 vCPUs (AMD EPYC).", "Together these used 3.2 vCPU-minutes."]}}